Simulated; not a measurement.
{"material": "P6₃/mmc Ti(10-10) on R32 Ni₃Se₂(10-11)", "family": "joints between two conductors", "design": {"substrate": "Ni3Se2", "film": "Ti", "fit": 1}, "method": "One abrupt interface between two stoichiometric slabs in vacuum, at 0 K, with the film strained to the substrate. Indices are on the axes of each space group's standard setting. Each crystal was relaxed beforehand in r²SCAN+rVV10 in VASP. The learned potential PET-MAD ranked its faces and endings, and with D3 chose the arrangement, and but for magnetic metals and some other magnets set the film's thinning and inner displacements and each slab's far face, which DFT holds as they are. r²SCAN+rVV10 in our DFT code (PAW, 480 eV, dipole correction) relaxed up to 6 Å on each side of the interface, and the same atoms of each slab alone, for up to three pairs of endings. The values are those of the pair with the highest work of separation less the cost of its two cuts, which is the potential's less what the bare slabs gain in DFT.", "check_against_measurements": {"summary": "The works were compared with published values for 30 pairs. The 6 pairs of solid elements, whose values rest on estimated surface energies, were 0.27 J/m² off (root mean square), but the 24 of a metal on a carbide, nitride or boride, mostly measured as liquid drops and then raised by 28% (the median by which the solid metals' calculated surface energies exceed their liquids' measured surface tensions), were 1.3 J/m² too high on average, and their differences hardly beat predicting none (1.15 against 1.26 J/m²). The work functions of 41 faces, nearly all of elements, were 0.31 eV off, and 0.11 eV too low on average. Works between other compounds, and the distance, are unchecked. About a fifth of the library was added after this comparison: most of its magnets, ordered alloys and semimetals, every crystal of over 24 atoms, and those with Pr, Nd or a noble gas.", "properties": {"work of separation": {"bar": "missed, with an error in a change of 1.18 J/m², against a bar of 0.45 and 1.44 for predicting no change", "least_change_taken_as_resolved": "1.45 J/m²"}, "contact potential": {"bar": "missed, with an error in a change of 0.41 eV, against a bar of 0.30 and 0.82 for predicting no change", "least_change_taken_as_resolved": "0.45 eV"}}}, "warnings": ["Nothing tests how far the two crystals would react in time, or whether this interface could be grown. Other faces, endings or oxygen contents can give very different values."], "substrate": {"formula": "Ni3Se2", "space_group": "R32", "lattice_lengths_A": [5.96, 5.96, 7.173], "face": "(10-11)", "cells_in_the_ending": 1, "outer_planes_before_relaxing": "NiSe, Ni at 1.1 Å, NiSe at 2.1 Å", "on_the_relaxed_bare_face": "each element's outermost atom lies at a depth of 0.0 Å for Se and 0.3 Å for Ni", "bare_work_function_eV": 4.64}, "film": {"formula": "Ti", "space_group": "P6_3/mmc", "lattice_lengths_A": [2.93, 2.93, 4.638], "face": "(10-10)", "cells_in_the_ending": 1, "outer_planes_before_relaxing": "Ti, Ti at 0.8 Å, Ti at 2.5 Å", "note": "The lattice lengths are the unstrained crystal's, and the bare levels the strained film's.", "bare_work_function_eV": 3.91}, "fit": "4 cells of Ti(10-10) on 3 of Ni₃Se₂(10-11), with [1-210] along [10-1-2], in 52.7 Å² and 85 atoms; the film is strained by +0.5% and −3.6% in the plane and +1.7% along its normal", "values": {"work_of_separation_J_per_m2": 3.34, "shortest_distance_across_A": 2.4, "contact_potential_eV": -0.72}, "standard_errors": {}, "definitions": {"work_of_separation_J_per_m2": "The energy to part the interface into two relaxed slabs, with the film still strained.", "shortest_distance_across_A": "The shortest distance between an atom of the substrate and one of the film.", "contact_potential_eV": "The film's work function less the substrate's, on the bare faces that join."}, "search": ["the learned potential PET-MAD, with D3's dispersion, relaxed 32 placings, and has a work of separation of 3.74 J/m² for this one", "Ni₃Se₂ ends, before relaxing and in one cell of its face, in NiSe, Ni at 1.1 Å, NiSe at 2.1 Å", "Ti ends, before relaxing and in one cell of its face, in Ti, Ti at 0.8 Å, Ti at 2.5 Å"], "other_endings": [], "bonding": "shortest distance across 2.40 Å (Ti–Ni, the film's atom first); contacts within 1.17 times their covalent radii and 0.7 Å of both atoms' shortest: Ti–Ni 30.4 per nm² at 2.40–3.17 Å, Ti–Se 20.9 per nm² at 2.49–3.03 Å", "structure": {"cell_A": [[4.142, 4.19, 0.0], [-8.428, 4.19, 0.0], [0.0, 0.0, 38.4]], "symbols": "Se Ni Ni Ni Se Se Ni Ni Ni Se Se Ni Ni Ni Se Se Ni Ni Ni Se Se Ni Ni Ni Se Se Ni Ni Ni Se Se Ni Ni Ni Se Se Ni Ni Ni Se Se Ni Ni Ni Se Ti Ti Ti Ti Ti Ti Ti Ti Ti Ti Ti Ti Ti Ti Ti Ti Ti Ti Ti Ti Ti Ti Ti Ti Ti Ti Ti Ti Ti Ti Ti Ti Ti Ti Ti Ti Ti Ti Ti Ti", "substrate_atoms": 45, "positions_from_the_learned_potential_A": [[-3.29, 5.05, 7.56], [-4.18, 2.94, 7.86], [-1.19, 5.08, 8.7], [-7.45, 4.16, 9.79], [-5.4, 3.0, 9.82], [-3.22, 5.23, 11.84], [-4.28, 3.1, 11.87], [-1.15, 5.18, 12.92], [-7.45, 4.15, 13.97], [-5.37, 3.07, 13.97], [-3.22, 5.21, 16.03], [-4.23, 3.09, 16.01], [-1.2, 5.12, 17.16], [-3.21, 4.02, 18.37], [-5.34, 2.99, 18.03], [-7.48, 5.05, 7.56], [-4.23, 7.13, 7.86], [-5.38, 5.08, 8.7], [0.93, 4.16, 9.79], [-5.44, 7.19, 9.82], [1.02, 1.04, 11.84], [-4.33, 7.29, 11.87], [-5.34, 5.18, 12.92], [0.97, 4.13, 13.91], [-5.38, 7.25, 14.02], [-7.39, 5.21, 16.07], [-4.32, 7.3, 16.18], [-5.31, 5.15, 17.22], [-7.69, 4.3, 18.73], [-5.45, 7.11, 18.37], [0.9, 5.05, 7.56], [0.01, 2.94, 7.86], [-1.14, 0.89, 8.7], [-3.26, 4.16, 9.79], [-1.21, 3.0, 9.82], [0.97, 5.23, 11.84], [-0.09, 3.1, 11.87], [-1.1, 0.99, 12.92], [-3.24, 4.15, 13.94], [-1.16, 3.07, 13.98], [1.05, 5.26, 15.93], [-0.02, 3.14, 16.01], [-1.04, 1.04, 17.13], [0.99, 4.36, 18.06], [-1.03, 3.1, 18.23], [-5.38, 6.78, 30.84], [-1.65, 1.01, 30.0], [-4.33, 7.84, 28.4], [-0.6, 2.08, 27.53], [-5.36, 6.79, 25.86], [-1.63, 1.03, 24.97], [-4.24, 7.9, 23.47], [-0.59, 2.06, 22.4], [-5.09, 7.09, 20.99], [-1.48, 1.06, 19.73], [-2.2, 3.64, 30.84], [-2.76, 6.25, 30.0], [-1.15, 4.7, 28.4], [-5.85, 3.13, 27.53], [-2.19, 3.65, 25.86], [-2.74, 6.27, 24.97], [-1.16, 4.66, 23.27], [-5.72, 2.89, 22.18], [-2.12, 3.75, 20.71], [-2.81, 6.21, 19.65], [-7.45, 4.69, 30.84], [0.42, 3.11, 30.0], [-6.4, 5.75, 28.4], [1.47, 4.17, 27.53], [-7.43, 4.7, 25.86], [0.44, 3.13, 24.97], [-6.33, 5.87, 23.32], [1.41, 4.34, 22.23], [-7.3, 4.7, 21.14], [0.85, 2.85, 19.95], [-0.13, 5.74, 30.84], [-4.83, 4.16, 30.0], [-3.22, 2.61, 28.4], [-3.78, 5.22, 27.53], [-0.11, 5.74, 25.86], [-4.81, 4.17, 24.97], [-3.18, 2.66, 23.24], [-3.8, 5.24, 22.39], [-0.03, 5.86, 20.09], [-5.11, 4.61, 19.91]], "relaxed_positions_A": [[-3.29, 5.05, 7.56], [-4.18, 2.94, 7.86], [-1.19, 5.08, 8.7], [-7.45, 4.16, 9.79], [-5.4, 3.0, 9.82], [-3.22, 5.23, 11.84], [-4.28, 3.1, 11.87], [-1.15, 5.18, 12.92], [-7.45, 4.15, 13.96], [-5.36, 3.07, 13.98], [-3.23, 5.23, 16.04], [-4.22, 3.11, 16.03], [-1.21, 5.16, 17.19], [-3.15, 4.05, 18.38], [-5.28, 3.03, 18.06], [-7.48, 5.05, 7.56], [-4.23, 7.13, 7.86], [-5.38, 5.08, 8.7], [0.93, 4.16, 9.79], [-5.44, 7.19, 9.82], [1.02, 1.04, 11.84], [-4.33, 7.29, 11.87], [-5.34, 5.18, 12.92], [0.96, 4.14, 13.91], [-5.39, 7.25, 14.02], [-7.4, 5.21, 16.06], [-4.31, 7.31, 16.16], [-5.34, 5.18, 17.21], [-7.62, 4.35, 18.73], [-5.35, 7.14, 18.4], [0.9, 5.05, 7.56], [0.01, 2.94, 7.86], [-1.14, 0.89, 8.7], [-3.26, 4.16, 9.79], [-1.21, 3.0, 9.82], [0.97, 5.23, 11.84], [-0.09, 3.1, 11.87], [-1.1, 0.99, 12.92], [-3.25, 4.16, 13.94], [-1.16, 3.08, 13.99], [1.03, 5.26, 15.94], [-0.02, 3.15, 16.02], [-1.05, 1.01, 17.14], [0.98, 4.39, 18.1], [-1.01, 3.08, 18.18], [-5.38, 6.82, 30.91], [-1.65, 1.05, 30.06], [-4.33, 7.88, 28.46], [-0.6, 2.11, 27.6], [-5.36, 6.83, 25.93], [-1.63, 1.06, 25.04], [-4.28, 7.92, 23.51], [-0.62, 2.09, 22.46], [-5.06, 7.11, 21.02], [-1.45, 1.09, 19.75], [-2.2, 3.67, 30.91], [-2.76, 6.28, 30.06], [-1.15, 4.73, 28.46], [-5.85, 3.16, 27.6], [-2.19, 3.68, 25.93], [-2.74, 6.3, 25.04], [-1.17, 4.7, 23.32], [-5.77, 2.96, 22.27], [-2.04, 3.82, 20.7], [-2.77, 6.26, 19.72], [-7.45, 4.72, 30.91], [0.42, 3.14, 30.06], [-6.4, 5.78, 28.46], [1.47, 4.21, 27.6], [-7.44, 4.73, 25.93], [0.44, 3.16, 25.04], [-6.34, 5.85, 23.36], [1.42, 4.28, 22.36], [-7.3, 4.78, 21.17], [0.88, 2.86, 19.94], [-0.13, 5.77, 30.91], [-4.83, 4.19, 30.06], [-3.22, 2.64, 28.46], [-3.78, 5.26, 27.6], [-0.11, 5.78, 25.93], [-4.81, 4.21, 25.04], [-3.22, 2.66, 23.29], [-3.78, 5.25, 22.44], [0.05, 5.94, 20.2], [-5.07, 4.64, 19.95]], "largest_force_eV_per_A": 0.065}, "run_times": ["structure search with the learned potential PET-MAD and D3 (85 atoms): 117 s on 16 vCPUs (AMD EPYC).", "r²SCAN+rVV10 relaxation of a slab in our DFT code, 3 runs (40 to 85 atoms): 64 to 255 s each on 16 vCPUs (AMD EPYC, Intel Xeon).", "r²SCAN+rVV10 single point of a slab in our DFT code, 3 runs (40 to 85 atoms): 42 to 192 s each on 16 vCPUs (AMD EPYC)."]}